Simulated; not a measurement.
{"formula": "CdTe", "space_group": "F-43m", "property": "a dopant's or impurity's charge states, levels and formation energy", "of": {"defect": "Sn on Te's site"}, "series": ["Guests on Te's site in CdTe (F-43m)", "Sn on Te's site in different crystals"], "results": {"r²SCAN+rVV10": {"method": {"name": "r²SCAN+rVV10 supercell at one k-point, searched from several starting structures in PBEsol, corrected for its size, and set against HSE06's band edges, with the energies of the states that are stable or nearly so from a larger supercell of 128 atoms at four k-points", "program": "VASP 6.6.1 for the supercells and the alignment of the band edges, and our DFT code for the host's permittivities, gap in HSE06 and competing phases, with our own scripts for the search, the relaxations and the size correction", "known_error": "As it's run here, against 16 measured levels of s and p elements on a site (12 in Si or Ge), this method was 0.09 eV off on average, or 7% of the gap (34% at worst), where guessing mid-gap is 31% off. That passed our mark. It gave no value for 2 more. The tests of the method as it's run here weren't blind: the calculation, and our rules for which values count, were refined after results on those cases had been seen, though nothing was fitted to them. Localised holes have come out as much as 0.8 eV too deep, which for Zn in Ga₂O₃ was 108% of the measured depth. Formation energies were checked only for 8 interstitial 3d metals in Si, and were 0.43 eV (16%) from measured ones on average, and mostly too low.", "formation_energies": "They are VASP's, all raised by 0.02 eV, which is our DFT code's difference from it on single points at a charge of 0, each with its own elements. That is because VASP's PAW files here are lighter."}, "values": {"host_band_gap_in_HSE06_eV": 1.57, "stable_charges": [2, 0, -1, -2], "further_charges_may_be_stable": true, "transition_levels": [{"charges": "+2/0", "above_valence_band_eV": 0.48, "below_conduction_band_eV": 1.1}, {"charges": "0/-1", "above_valence_band_eV": null, "below_conduction_band_eV": null}, {"charges": "-1/-2", "rests_on": "the carrier's orbital in the distorted cell without it, which avoids self-interaction", "above_valence_band_eV": 1.5, "below_conduction_band_eV": 0.07, "kind": "hole localised at the defect"}], "formation_energy_with_fermi_level_at_valence_band_top_eV": {"+4": 1.05, "+2": 1.01, "+1": 1.56, "0": 1.97, "-1": 2.87, "-2": 4.38}, "formation_energy_with_fermi_level_in_mid_gap_eV": 1.97, "growth_for_these_energies": {"favours_the_defect": "most", "chemical_potentials_from_elements_at_0_K_eV": {"Sn": 0.0, "Te": -1.03}, "in_equilibrium_with": ["elemental Cd", "elemental Sn"]}, "unpaired_electrons": {"+2": 0, "0": null, "-1": 1, "-2": 0}, "capture_of_a_carrier": {"check_of_the_relaxation_energy": {"method": "r²SCAN+rVV10 in VASP, on its own structures, corrected for each cell's size", "in_the_first_supercell_at_one_k_point_eV": 1.05, "in_128_atoms_with_four_k_points_eV": 0.84, "note": "If the defect's level is nearly degenerate, those four can hide a real Jahn–Teller distortion, and that cell's value may itself be too low."}, "charge_before": 2, "captures": "electron", "zero_phonon_line_eV": 1.03, "relaxation_energy_eV": 1.05, "mean_phonon_energy_meV": null, "huang_rhys_factor": null, "classical_barrier_to_nonradiative_capture_eV": null, "emission_peak_if_radiative_eV": null, "emission_width_at_300_K_eV": null}}, "bader_charges": {"method": "Bader's partition of r²SCAN+rVV10's density in our DFT code, on VASP's structures and spins, in units of e. They are usually much smaller than formal charges.", "by_the_cell's_charge": {"+2": {"guest": 0.47, "atom_that_it_replaces": -0.61, "nearest_neighbours": [{"element": "Cd", "count": 2, "mean_charge": 0.43, "in_the_perfect_crystal": 0.61}, {"element": "Te", "count": 2, "mean_charge": -0.56, "in_the_perfect_crystal": -0.61}]}, "0": {"guest": -0.09, "atom_that_it_replaces": -0.61, "nearest_neighbours": [{"element": "Cd", "count": 4, "mean_charge": 0.45, "in_the_perfect_crystal": 0.61}]}, "−2": {"guest": -0.22, "atom_that_it_replaces": -0.61, "nearest_neighbours": [{"element": "Cd", "count": 4, "mean_charge": 0.35, "in_the_perfect_crystal": 0.61}]}}}, "second_code": {"method": "Our DFT code repeated the stable states in r²SCAN+rVV10 as single points on VASP's structures and spins, with its own PAW files and its own energies of the elements. It then searched each for a lower electronic state, with the spin free and the atoms held. The structures, the band edges, any change in a larger supercell and any hydrogen-like estimate are taken from the first calculation, so those aren't checked. For a localised carrier only the closed shell at its structure was repeated, since its energy is taken from that.", "levels_above_valence_band": {"(+2/0)": {"VASP_eV": 0.48, "dft_eV": 0.5, "difference_as_percent_of_the_gap": 1.5}, "(−1/−2)": {"VASP_eV": 1.5, "dft_eV": 1.5, "difference_as_percent_of_the_gap": -0.3}}, "formation_energy_from_the_elements_in_mid_gap": {"VASP_eV": 2.98, "dft_eV": 3.0, "difference_as_percent": 0.6}, "search_by_charge": {"+2": "It found no state more than 0.05 eV lower.", "0": "It found no state more than 0.05 eV lower.", "−2": "It found no state more than 0.05 eV lower."}}}, "HSE06": {"method": {"name": "HSE06 supercell at one k-point, with the atoms relaxed from where r²SCAN+rVV10 left them after a search in PBEsol, and corrected for its size, with r²SCAN+rVV10's changes of energy in a larger supercell of 128 atoms at four k-points", "program": "Our DFT code, after the semilocal runs in VASP 6.6.1, with our own scripts for the search, the relaxations and the size correction", "known_error": "As it's run here, against 18 measured levels of s and p elements on a site (13 in Si or Ge), this method was 0.08 eV off on average, or 9% of the gap (36% at worst), and mostly too high, where guessing mid-gap is 32% off. That passed our mark. The tests of the method as it's run here weren't blind: the calculation, and our rules for which values count, were refined after results on those cases had been seen, though nothing was fitted to them. It usually binds a localised hole less deeply than the study in r²SCAN does."}, "values": {"host_band_gap_eV": 1.57, "stable_charges": [4, 2, 0, -1, -2], "further_charges_may_be_stable": true, "transition_levels": [{"charges": "+4/+2", "above_valence_band_eV": 0.11, "below_conduction_band_eV": 1.47}, {"charges": "+2/0", "above_valence_band_eV": 0.56, "below_conduction_band_eV": 1.01}, {"charges": "0/-1", "above_valence_band_eV": 0.94, "below_conduction_band_eV": 0.63}, {"charges": "-1/-2", "above_valence_band_eV": 1.48, "below_conduction_band_eV": 0.09}]}}, "DD-RSH-CAM": {"method": {"name": "DD-RSH-CAM supercell at one k-point, with the atoms relaxed from where r²SCAN+rVV10 left them after a search in PBEsol, and corrected for its size, with r²SCAN+rVV10's changes of energy in a larger supercell of 128 atoms at four k-points", "program": "Our DFT code, after the semilocal runs in VASP 6.6.1, with our own scripts for the search, the relaxations and the size correction", "known_error": "As it's run here, against 16 measured levels of s and p elements on a site (13 in Si or Ge), this method was 0.10 eV off on average, or 10% of the gap (42% at worst), and mostly too high, where guessing mid-gap is 31% off. That passed our mark. It gave no value for 2 more. The tests of the method as it's run here weren't blind: the calculation, and our rules for which values count, were refined after results on those cases had been seen, though nothing was fitted to them. Localised holes have come out over 1 eV too deep, which for Li in MgO is over 150% of the measured depth."}, "values": {"host_band_gap_eV": 1.96, "stable_charges": [4, 2, 0, -1, -2], "further_charges_may_be_stable": true, "transition_levels": [{"charges": "+4/+2", "above_valence_band_eV": 0.23, "below_conduction_band_eV": 1.73}, {"charges": "+2/0", "above_valence_band_eV": 0.78, "below_conduction_band_eV": 1.18}, {"charges": "0/-1", "above_valence_band_eV": 1.16, "below_conduction_band_eV": 0.81}, {"charges": "-1/-2", "above_valence_band_eV": 1.72, "below_conduction_band_eV": 0.25}]}}}, "formation_energy_from_the_elements_in_mid_gap": {"about": "The guest comes from its element at 0 K, and any atom that it replaces returns to its own, so no compound limits their chemical potentials. The Fermi level is in the middle of HSE06's gap, and each method has its own lowest charge there. The elements have r²SCAN's structures and magnetic orders in each method, but for weak moments and moves worth under 0.05 eV, and any change that r²SCAN found in a larger supercell is added in each. Unless it's noted otherwise, the r²SCAN and rev-vdW-DF2 values are VASP's, shifted by our DFT code's difference from it on single points in r²SCAN. The HSE06 value comes from the same code and supercells as its levels, with no dispersion forces. The rev-vdW-DF2 value comes from single points in VASP on r²SCAN's structures and spins, at each charge within 0.5 eV of the lowest in r²SCAN. HSE06's and rev-vdW-DF2's formation energies haven't been checked against measurements.", "r²SCAN+rVV10": {"program": "VASP, shifted towards our DFT code", "charge": 0, "energy_eV": 3.0}, "HSE06": {"program": "our DFT code", "charge": 0, "energy_eV": 3.21, "by_charge_with_fermi_level_at_valence_band_top_eV": {"+4": 1.87, "+2": 2.09, "0": 3.21, "−1": 4.15, "−2": 5.64}}, "rev-vdW-DF2": {"program": "VASP, shifted towards our DFT code", "charge": 0, "energy_eV": 2.63}, "agreement": {"on_the_sign": "they agree", "spread_eV": 0.58, "spread_as_percent_of_the_mean_size": 20}}, "explaining_quantities": {"about": "These are for the first supercell, and the charges that came out stable, except those whose energy is only an estimate. Each functional relaxes from the last one's structure, and stops once it's predicted to gain under 8 meV more (16 in r²SCAN, after its first step), so distances may be a few hundredths of an Å off its own minimum, or still the last one's. One k-point can split bonds that should be equal, by as much as 6% for a soft centre in a narrow gap, and so a splitting of that size doesn't show a real distortion. A guest's move off its site may be false too. Orbitals are Kohn–Sham ones at the supercell's one k-point, which misses the band edges, and count from that functional's own valence-band top with no correction for the cell's charge, so they aren't transition levels. The nearest atoms needn't all be bonded.", "host_band_edges_on_r²SCAN+rVV10's_structure_with_the_mean_potentials_aligned": {"r²SCAN+rVV10": {"valence_band_top_eV": 0.0, "conduction_band_bottom_eV": 1.17}, "HSE06": {"valence_band_top_eV": -0.25, "conduction_band_bottom_eV": 1.32}}, "host_static_permittivity_in_r²SCAN_principal_values": [10.4, 10.4, 10.4], "r²SCAN+rVV10": {"moments_and_shares": "within VASP's atomic spheres", "nearest_atoms_of_the_replaced_atom_Å": {"Cd": [2.81, 2.82, 2.83, 2.83]}, "by_charge": {"+2": {"nearest_atoms_Å": {"Cd": [2.81, 2.93], "Te": [2.92, 2.92]}, "guest_off_its_site_Å": 1.78, "largest_move_of_a_host_atom_Å": 2.52, "the_cell's_moment_μB": 0, "highest_filled_orbital": {"eV": -0.13, "percent_on_the_guest": 7}, "lowest_empty_orbital": {"eV": 1.54, "percent_on_the_guest": 24}}, "0": {"is_settled": false, "no_atom_moved_in_this_functional": true, "nearest_atoms_Å": {"Cd": [2.73, 2.76, 2.88, 2.88]}, "guest_off_its_site_Å": 0.04, "largest_move_of_a_host_atom_Å": 0.18, "the_cell's_moment_μB": 2, "moment_on_the_guest_μB": 0.48, "highest_filled_orbital": {"eV": 0.19, "percent_on_the_guest": 23}, "lowest_empty_orbital": {"eV": 0.78, "percent_on_the_guest": 36}}, "-1": {"nearest_atoms_Å": {"Cd": [2.68, 2.68, 2.73, 2.8]}, "guest_off_its_site_Å": 0.03, "largest_move_of_a_host_atom_Å": 0.21, "percent_of_the_trapped_carrier_on_the_guest": 36}, "-2": {"no_atom_moved_in_this_functional": true, "nearest_atoms_Å": {"Cd": [2.65, 2.66, 2.66, 2.67]}, "guest_off_its_site_Å": 0.12, "largest_move_of_a_host_atom_Å": 0.28, "the_cell's_moment_μB": 0, "highest_filled_orbital": {"eV": 0.89, "percent_on_the_guest": 32}, "lowest_empty_orbital": {"eV": 2.21, "percent_on_the_guest": 1}}}}, "HSE06": {"moments_and_shares": "Hirshfeld's and Voronoi's, in our DFT code", "nearest_atoms_of_the_replaced_atom_Å": {"Cd": [2.81, 2.82, 2.83, 2.83]}, "by_charge": {"+4": {"nearest_atoms_Å": {"Te": [2.97, 2.97, 2.97], "Cd": [3.59, 3.59, 3.63]}, "guest_off_its_site_Å": 2.35, "largest_move_of_a_host_atom_Å": 0.77, "the_cell's_moment_μB": 0, "highest_filled_orbital": {"eV": -0.21, "percent_on_the_guest": 0}, "lowest_empty_orbital": {"eV": 1.42, "percent_on_the_guest": 33}}, "+2": {"nearest_atoms_Å": {"Cd": [2.82, 2.94], "Te": [2.91, 2.91]}, "guest_off_its_site_Å": 1.8, "largest_move_of_a_host_atom_Å": 2.51, "the_cell's_moment_μB": 0, "highest_filled_orbital": {"eV": -0.07, "percent_on_the_guest": 18}, "lowest_empty_orbital": {"eV": 2.03, "percent_on_the_guest": 18}}, "0": {"nearest_atoms_Å": {"Cd": [2.75, 2.78, 2.93, 2.94]}, "guest_off_its_site_Å": 0.07, "largest_move_of_a_host_atom_Å": 0.18, "the_cell's_moment_μB": 2, "moment_on_the_guest_μB": 0.85, "highest_filled_orbital": {"eV": 0.24, "percent_on_the_guest": 26}, "lowest_empty_orbital": {"eV": 1.27, "percent_on_the_guest": 34}}, "-1": {"nearest_atoms_Å": {"Cd": [2.69, 2.69, 2.79, 2.79]}, "guest_off_its_site_Å": 0.1, "largest_move_of_a_host_atom_Å": 0.24, "the_cell's_moment_μB": 1, "moment_on_the_guest_μB": 0.4, "highest_filled_orbital": {"eV": 0.58, "percent_on_the_guest": 30}, "lowest_empty_orbital": {"eV": 1.55, "percent_on_the_guest": 33}}, "-2": {"nearest_atoms_Å": {"Cd": [2.66, 2.66, 2.66, 2.66]}, "guest_off_its_site_Å": 0.1, "largest_move_of_a_host_atom_Å": 0.26, "the_cell's_moment_μB": 0, "highest_filled_orbital": {"eV": 0.92, "percent_on_the_guest": 29}, "lowest_empty_orbital": {"eV": 2.66, "percent_on_the_guest": 1}}}}, "DD-RSH-CAM": {"moments_and_shares": "Hirshfeld's and Voronoi's, in our DFT code", "nearest_atoms_of_the_replaced_atom_Å": {"Cd": [2.81, 2.82, 2.83, 2.83]}, "by_charge": {"+4": {"nearest_atoms_Å": {"Te": [2.96, 2.96, 2.97], "Cd": [3.58, 3.58, 3.61]}, "guest_off_its_site_Å": 2.34, "largest_move_of_a_host_atom_Å": 0.76, "the_cell's_moment_μB": 0, "highest_filled_orbital": {"eV": -0.21, "percent_on_the_guest": 0}, "lowest_empty_orbital": {"eV": 1.7, "percent_on_the_guest": 33}}, "+2": {"nearest_atoms_Å": {"Cd": [2.83, 2.94], "Te": [2.89, 2.89]}, "guest_off_its_site_Å": 1.8, "largest_move_of_a_host_atom_Å": 2.52, "the_cell's_moment_μB": 0, "highest_filled_orbital": {"eV": 0.0, "percent_on_the_guest": 20}, "lowest_empty_orbital": {"eV": 2.36, "percent_on_the_guest": 18}}, "0": {"nearest_atoms_Å": {"Cd": [2.76, 2.79, 2.94, 2.94]}, "guest_off_its_site_Å": 0.07, "largest_move_of_a_host_atom_Å": 0.19, "the_cell's_moment_μB": 2, "moment_on_the_guest_μB": 0.88, "highest_filled_orbital": {"eV": 0.3, "percent_on_the_guest": 33}, "lowest_empty_orbital": {"eV": 1.59, "percent_on_the_guest": 36}}, "-1": {"nearest_atoms_Å": {"Cd": [2.7, 2.7, 2.79, 2.8]}, "guest_off_its_site_Å": 0.1, "largest_move_of_a_host_atom_Å": 0.25, "the_cell's_moment_μB": 1, "moment_on_the_guest_μB": 0.42, "highest_filled_orbital": {"eV": 0.68, "percent_on_the_guest": 32}, "lowest_empty_orbital": {"eV": 1.89, "percent_on_the_guest": 34}}, "-2": {"nearest_atoms_Å": {"Cd": [2.67, 2.67, 2.67, 2.67]}, "guest_off_its_site_Å": 0.11, "largest_move_of_a_host_atom_Å": 0.26, "the_cell's_moment_μB": 0, "highest_filled_orbital": {"eV": 1.03, "percent_on_the_guest": 30}, "lowest_empty_orbital": {"eV": 3.05, "percent_on_the_guest": 1}}}}}, "structure": {"host": {"relaxed_in": "r²SCAN+rVV10", "relaxed_by": "our DFT code", "cell": {"a": 6.517}, "sites": [["Cd", "4a", 0, 0, 0], ["Te", "4c", 0.25, 0.25, 0.25]], "starting_structure": "a measured one from the Crystallography Open Database"}, "defect_in_r²SCAN+rVV10": {"supercell_vectors_Å": [[9.775, 0.0, -9.775], [0.0, 9.775, -9.775], [9.775, 9.775, 0.0]], "the_16_nearest_atoms_from_the_guest_by_charge_Å": {"+2": [["Cd", -1.22, 0.64, -2.45], ["Te", 0.43, 2.54, 1.37], ["Te", -2.46, -0.52, 1.49], ["Cd", 2.11, -1.99, 0.44], ["Cd", 2.11, 1.26, 3.27], ["Cd", -1.12, -2.18, 3.37], ["Te", -2.83, 2.87, -1.39], ["Te", 0.55, -3.88, 1.82], ["Te", 3.93, -0.4, 1.83], ["Cd", -1.38, -2.45, -3.7], ["Cd", 2.65, 1.41, -3.67], ["Cd", -4.28, -2.08, -0.04], ["Te", -2.59, -3.76, -1.59], ["Cd", 2.15, 4.33, -0.06], ["Te", 0.58, -0.52, 4.86], ["Te", 3.89, 2.69, -1.57]], "0, not settled": [["Cd", -1.64, -1.43, -1.65], ["Cd", 1.66, -1.41, 1.69], ["Cd", 1.68, 1.67, -1.64], ["Cd", -1.62, 1.66, 1.71], ["Te", 3.23, -3.19, 0.06], ["Te", -3.23, -3.19, -0.03], ["Te", -0.04, -3.21, -3.23], ["Te", 0.03, -3.19, 3.26], ["Te", -3.24, 3.26, 0.02], ["Te", -0.01, 3.27, -3.23], ["Te", 3.27, -0.01, -3.26], ["Te", 3.26, 3.28, 0.04], ["Te", -3.26, 0.0, 3.29], ["Te", 0.03, 3.28, 3.29], ["Te", -3.33, 0.04, -3.32], ["Te", 3.34, 0.06, 3.36]], "-1": [["Cd", -1.58, -1.56, -1.5], ["Cd", 1.48, -1.57, 1.59], ["Cd", 1.46, 1.75, -1.51], ["Cd", -1.58, 1.69, 1.57], ["Te", 3.18, 0.09, -3.2], ["Te", -3.25, 0.02, 3.22], ["Te", 3.22, -0.04, 3.25], ["Te", 3.23, -3.25, 0.03], ["Te", -3.26, -0.04, -3.23], ["Te", -0.04, -3.25, -3.25], ["Te", 0.01, 3.28, 3.27], ["Te", -3.28, 3.28, -0.03], ["Te", -0.03, -3.29, 3.28], ["Te", -3.3, -3.27, 0.0], ["Te", 3.26, 3.32, 0.0], ["Te", -0.05, 3.33, -3.3]], "-2": [["Cd", -1.63, 1.47, 1.5], ["Cd", 1.49, -1.67, 1.44], ["Cd", 1.52, 1.43, -1.65], ["Cd", -1.53, -1.59, -1.49], ["Te", 3.18, -0.13, 3.16], ["Te", -0.09, 3.18, 3.2], ["Te", 3.21, 3.19, -0.13], ["Te", -0.02, 3.17, -3.33], ["Te", -3.31, 3.19, -0.03], ["Te", -3.26, -0.12, -3.26], ["Te", -0.05, -3.36, 3.19], ["Te", -3.34, -0.09, 3.2], ["Te", 3.24, -3.36, -0.08], ["Te", -0.05, -3.31, -3.29], ["Te", 3.24, -0.09, -3.38], ["Te", -3.32, -3.36, -0.07]]}}}, "notes": {"on all the methods": ["Charges from +4 to −2 were calculated, in a supercell of 54 atoms whose images lie 13.8 Å apart. There, at one mean-value k-point, away from Γ, VASP relaxed 105 defect structures with PBEsol, and then, with r²SCAN+rVV10, the best at each charge that the defect held. A relaxation stops, often at its first step in the second functional, once it is predicted to gain under 4 meV more in the first or 8 meV in the second (16 after its first step), and that gain is counted. One that runs out of steps may have up to 50 meV left. The size correction (after Kumagai and Oba) uses a static permittivity of 10.4. Of the structures in PBEsol, 60 began from random distortions, at charges of +4, +3, +2, +1, 0, −1 and −2, and one of these came to no usable end. Where PBEsol left other forms near the best there, the lowest few were relaxed in r²SCAN+rVV10 too. Last, ten in PBEsol began from the best structure of a nearby charge. That stage, with its finds carried to nearby charges, lowered the first supercell's own state by 0.43 eV at +2. Since the first supercell's size can decide between close structures, three more of them, at a charge of +1, were relaxed in r²SCAN+rVV10 in a larger one too. No clearly lower state came of that.", "Only the nearest neighbours are listed, so longer bonds may be left out.", "Every value leaves out spin–orbit coupling, which in r²SCAN+rVV10 narrows the host's gap by 0.26 eV (22%).", "The host was relaxed with its symmetry kept. On a coarser k-mesh that both codes took, VASP's gap with the supercell's PAW files differs from our DFT code's in HSE06 by −0.092 eV (−5.8%), and in DD-RSH-CAM by −0.060 eV (−3.1%). The conduction-band bottom is set by our DFT code's gap, so depths below it from VASP's cells would change by as much against VASP's own.", "DD-RSH-CAM's share of exact exchange comes from the electronic permittivity in r²SCAN, and wasn't made self-consistent. Fitted to the screening in the random-phase approximation on r²SCAN's bands, its inverse range is 1.14 Å⁻¹.", "The search can still miss a lower structure. In 91 settled defects of a random sample, twelve further random starting structures at each charge that they held lowered the least energy at some Fermi level by over 0.1 eV in 11, in r²SCAN's first supercell. The median of those falls was 0.4 eV (17% of the gap), and the largest 1.9 eV. Counting unstable charges too, 27 of 424 states fell by over 0.1 eV. This record's values include no such further random structures.", "At a charge of +2, the stage with random starts replaced the search's earlier state, for a gain of under 0.5 eV. That earlier state didn't go on to any larger supercell or hybrid, where it could be the lower. ", "To scale any error here, 0.1 eV is 6.3% of this crystal's gap in HSE06. The tests and other runs of ours that the methods' notes cite mostly used earlier builds of the programs."], "on r²SCAN+rVV10": ["Aligned by the mean electrostatic potential, HSE06's valence-band top lies 0.25 eV below r²SCAN+rVV10's, and its conduction-band bottom 0.15 eV above r²SCAN+rVV10's, whose gap is 1.17 eV with the supercell's settings. Unless it is said below, a deep level stays put while those edges move, so its depth changes by that edge's shift.", "With r²SCAN+rVV10, VASP also relaxed the states that are stable or nearly so in a larger supercell, of 128 atoms whose images lie 18.4 Å apart, and corrected them likewise. That changed their energies by +0.07 eV at +4, +0.21 eV at +2, +0.29 eV at +1, +0.16 eV at 0, +0.11 eV at −1, +0.08 eV at −1 with the hole trapped and −0.05 eV at −2. In that cell they and the perfect crystal were last relaxed with four k-points in place of one, which by itself changed their energies by up to 0.07 eV, except that a state with a trapped or a widely spread carrier kept one, and takes that change from a state without it. The results include those changes, while the structures and the relaxation that follows a capture are the first cell's. Any other charge takes the change of the nearest one that was repeated without a trapped carrier. Counting from the valence-band top, the first cell alone gave (+2/+1) at 0.47 eV; (+1/0) at 0.54 eV; (0/−1) unsettled at 0.98 eV. A still larger cell might move (−1/−2) and the formation energy by up to as much again, either way.", "The level (+2/0) takes more than one electron at once, but there the charge +1 lies 0.07 eV higher, so near that a negative U isn't shown. The level (0/−1) isn't settled, since if the localised hole comes out too deep, it comes out too near the valence band. The crossing (0/−2) doesn't depend on that, and lies 1.20 eV above the valence-band top. At the level (−1/−2) the hole is localised on and around one Sn (one with 4 Cd neighbours). Its energy is taken from the orbital that it empties, in the distorted cell with that orbital filled, since r²SCAN would spread it out, and moves with the valence-band top from r²SCAN to HSE06.", "At a charge of −2, it has 4 Cd at 2.66 Å, where Te had 4 Cd at 2.82 Å. At a charge of 0, with two unpaired electrons and 43% of the atoms' spin on one Sn, it has 4 Cd at 2.73 to 2.88 Å, where Te had 4 Cd at 2.82 Å. At a charge of +2, it has 2 Cd at 2.81 to 2.93 Å and 2 Te at 2.92 Å, where Te had 4 Cd at 2.82 Å (of which 2 Cd are now 4.65 to 4.74 Å away), and lies 1.8 Å off the site, and one Cd atom has moved 2.5 Å off its site. At a charge of −1 the defect has the localised hole. 36% of its orbital is on one Sn, with 24% in all on two Cd and 18% in all on two Te, up to 4.6 Å away. The Sn's 4 bonds to Cd, of 2.66 Å, lengthen by between 0.02 and 0.14 Å. The Sn moves 0.19 Å relative to those neighbours.", "At a charge of +4 it or the atoms near it can rearrange, but the best such structure that was found misses being stable by 0.04 eV where it comes nearest: it has 3 Te at 3.00 Å and 3 Cd at 3.57 to 3.62 Å, where Te had 4 Cd at 2.82 Å (of which 1 Cd is now 5.76 Å away), and lies 2.3 Å off the site, and 4 Cd atoms have moved 0.6 to 0.8 Å away from the defect's site.", "At a charge of +2 the defect can capture an electron from the conduction-band bottom, which frees 1.03 eV. The atoms then rearrange, by 40.2 amu^½ Å in mass-weighted distance, and give 1.05 eV to phonons, which is more than that, so it gives off no light. Of that relaxation, 0.07 eV is the correction for the cell's size, mostly for the ions' polarisation beyond it. The motion and its forces are only those within the cell. An atom moves by 1.5 Å or more, even to the nearest copy of the final structure. Any error in HSE06's gap passes into these energies. So this capture's relaxation probably includes a step from one well to another, which one pair of parabolas doesn't describe, and no phonon energy, Huang–Rhys factor, barrier or width is given. This capture is at the level (+2/+1), 0.55 eV above the valence-band top and 1.03 eV below the conduction-band bottom. That isn't among the levels above, since the state at a charge of +1 misses being stable by 0.07 eV where it comes nearest. In that state, with one unpaired electron and 44% of the atoms' spin on one Sn, it has 4 Cd at 2.84 to 2.99 Å and 1 Te at 2.97 Å, where Te had 4 Cd at 2.82 Å, and lies 0.9 Å off the site, and one Te atom has moved 1.1 Å towards the defect's site. In our tests of an earlier version of this method in GaN, emission peaks were 0.15 to 0.9 eV too low, or 4 to 26% of its gap.", "The spin isn't settled, since in the first supercell, with no unpaired electrons the charge of 0 lies only about 0.08 eV higher than with two.", "These numbers aren't settled, and are only for information. Counted from the valence-band top, the runs put the level (0/−1) at 0.90 eV.", "The size correction reaches 2.0 eV in the first supercell, so the energy at a charge of +4 is less sure. In GaN, two holes that spread as far over their neighbours as this one still came out about 0.2 eV too deep, or 6% of its gap, in the larger supercell. The level (−1/−2) lies so near the conduction-band bottom that the charge −2 may not be stable.", "The chemical potentials rest on energies at 0 K in r²SCAN+rVV10, by our DFT code, of the elements, the host and any competing phases, each relaxed within its symmetry and searched for lower magnetic states in small cells. Those phases were picked from lists of known and predicted crystals by earlier calculations and learned potentials' estimates, so one may have been missed. Unmeasured cells that seem to be only the host with a little of the guest weren't counted."], "on HSE06": ["Our DFT code then relaxed the perfect cell and nine of the defect's structures in HSE06, on the same lattice but without dispersion forces. The perfect cell's atoms hardly moved. The valence-band top is the perfect cell's highest level, moved by HSE06's step from its k-point to the true top, and the gap of 1.6 eV is HSE06's by our DFT code.", "At each structure's end our DFT code searched for a lower electronic state, with the net spin free. The atoms were held in that search, so it can miss a state that is lower only once they have moved. For the states that count it found none more than 0.03 eV lower.", "With r²SCAN+rVV10, VASP also relaxed the states that are stable or nearly so in a larger supercell, of 128 atoms whose images lie 18.4 Å apart, and corrected them likewise. That changed their energies by +0.07 eV at +4, +0.21 eV at +2, +0.29 eV at +1, +0.16 eV at 0, +0.08 eV at −1 and −0.05 eV at −2. In that cell they and the perfect crystal were last relaxed with four k-points in place of one, which by itself changed their energies by up to 0.07 eV, except that a state with a trapped or a widely spread carrier kept one, and takes that change from a state without it. HSE06 wasn't run in that cell, and its energies at those charges are given the same changes. A still larger cell might move a level by up to as much again, either way. Any other charge takes the change of the nearest one that was repeated without a trapped carrier. Where its own hole is spread and not trapped, that state takes the change of the one without it.", "As the Fermi level rises through the gap, the defect's charge goes from +4 to +2, then 0, then −1, then −2. (+4/+2) lies 0.11 eV above the valence-band top and 1.47 eV below the conduction-band bottom. It takes more than one electron at once (negative U), and there the charge +3 lies 0.33 eV higher. (+2/0) lies 0.56 eV above the valence-band top and 1.01 eV below the conduction-band bottom. It takes more than one electron at once (negative U), and there the charge +1 lies 0.12 eV higher. (0/−1) lies 0.94 eV above the valence-band top and 0.63 eV below the conduction-band bottom. (−1/−2) lies 1.48 eV above the valence-band top and 0.09 eV below the conduction-band bottom.", "Counting from the valence-band top, the study from r²SCAN+rVV10's energies, in the same gap, has (+2/0) at 0.48 eV; (0/−1) unsettled at 0.90 eV; (−1/−2) at 1.51 eV. That study's energy at a charge of −1 isn't plain r²SCAN's, whose self-interaction tends to spread a carrier. The trapped hole's energy is taken from its orbital, as calculated in the same structure without that carrier.", "At a charge of −2, it has 4 Cd at 2.66 Å, where Te had 4 Cd at 2.82 Å. At a charge of −1, with one unpaired electron and 40% of the atoms' spin on one Sn, it has 4 Cd at 2.69 to 2.79 Å, where Te had 4 Cd at 2.82 Å. At a charge of 0, with two unpaired electrons and 43% of the atoms' spin on one Sn, it has 4 Cd at 2.75 to 2.94 Å, where Te had 4 Cd at 2.82 Å. At a charge of +2, it has 2 Cd at 2.82 to 2.94 Å and 2 Te at 2.91 Å, where Te had 4 Cd at 2.82 Å (of which 2 Cd are now 4.68 to 4.76 Å away), and lies 1.8 Å off the site, and one Cd atom has moved 2.5 Å off its site. At a charge of +4, it has 3 Te at 2.97 Å and 2 Cd at 3.59 Å, where Te had 4 Cd at 2.82 Å (of which 2 Cd are now 3.63 to 5.78 Å away), and lies 2.4 Å off the site, and 4 Cd atoms have moved 0.6 to 0.8 Å away from the defect's site.", "The defect's own relaxation in HSE06 gained 0.02 eV at +4, 0.01 eV at +3, 0.01 eV at +2, 0.01 eV at +1, 0.02 eV at 0, 0.01 eV at −1 and 0.01 eV at −2. With self-interaction taken out, the study in r²SCAN traps a hole 1.51 eV from the valence-band top, at a charge of −1. Methods can differ by half an eV or more on such a carrier, even on one structure.", "The following capture's numbers are only for information, and aren't settled, since one of its two states isn't counted as stable. At a charge of +2 the defect can capture an electron from the conduction-band bottom, which frees 0.89 eV. The atoms then rearrange, by 40.2 amu^½ Å in mass-weighted distance, and give 1.03 eV to phonons, which is more than that, so it gives off no light. Of that relaxation, 0.06 eV is the correction for the cell's size, mostly for the ions' polarisation beyond it. The motion and its forces are only those within the cell. An atom moves by 1.5 Å or more, even to the nearest copy of the final structure. Any error in HSE06's gap passes into these energies. So this capture's relaxation probably includes a step from one well to another, which one pair of parabolas doesn't describe, and no phonon energy, Huang–Rhys factor, barrier or width is given. This capture is at the level (+2/+1), 0.68 eV above the valence-band top and 0.89 eV below the conduction-band bottom. That isn't among the levels above, since the state at a charge of +1 misses being stable by 0.12 eV where it comes nearest. In that state, with one unpaired electron and 42% of the atoms' spin on one Sn, it has 4 Cd at 2.86 to 3.02 Å and 1 Te at 2.91 Å, where Te had 4 Cd at 2.82 Å, and lies 0.9 Å off the site, and one Te atom has moved 1.1 Å towards the defect's site.", "That near the valence-band top, and at so high a charge, (+4/+2) may not lie in the gap at all, given the error of the correction for the cell's size. That near the conduction-band bottom, and at so high a charge, (−1/−2) may not lie in the gap at all, given the error of the correction for the cell's size.", "No charge more positive than +4 was calculated, though it may reach one, so a level may be missing, and the formation energy too high.", "At a charge of +4 it has moved so far that it is really an interstitial beside a vacancy."], "on DD-RSH-CAM": ["Our DFT code then relaxed the perfect cell and nine of the defect's structures in DD-RSH-CAM, on the same lattice but without dispersion forces. The perfect cell's atoms hardly moved. The valence-band top is the perfect cell's highest level, moved by DD-RSH-CAM's step from its k-point to the true top, and the gap of 2.0 eV is DD-RSH-CAM's by our DFT code. DD-RSH-CAM's share of exact exchange falls from 100% at short range to 13% at long range, which is the inverse of the crystal's electronic permittivity, and is half way between at 0.4 Å.", "At each structure's end our DFT code searched for a lower electronic state, with the net spin free. The atoms were held in that search, so it can miss a state that is lower only once they have moved. For the states that count it found none more than 0.03 eV lower.", "With r²SCAN+rVV10, VASP also relaxed the states that are stable or nearly so in a larger supercell, of 128 atoms whose images lie 18.4 Å apart, and corrected them likewise. That changed their energies by +0.07 eV at +4, +0.21 eV at +2, +0.29 eV at +1, +0.16 eV at 0, +0.08 eV at −1 and −0.05 eV at −2. In that cell they and the perfect crystal were last relaxed with four k-points in place of one, which by itself changed their energies by up to 0.07 eV, except that a state with a trapped or a widely spread carrier kept one, and takes that change from a state without it. DD-RSH-CAM wasn't run in that cell, and its energies at those charges are given the same changes. A still larger cell might move a level by up to as much again, either way. Any other charge takes the change of the nearest one that was repeated without a trapped carrier. Where its own hole is spread and not trapped, that state takes the change of the one without it.", "As the Fermi level rises through the gap, the defect's charge goes from +4 to +2, then 0, then −1, then −2. (+4/+2) lies 0.23 eV above the valence-band top and 1.73 eV below the conduction-band bottom. It takes more than one electron at once (negative U), and there the charge +3 lies 0.37 eV higher. (+2/0) lies 0.78 eV above the valence-band top and 1.18 eV below the conduction-band bottom. It takes more than one electron at once (negative U), and there the charge +1 lies 0.12 eV higher. (0/−1) lies 1.16 eV above the valence-band top and 0.81 eV below the conduction-band bottom. (−1/−2) lies 1.72 eV above the valence-band top and 0.25 eV below the conduction-band bottom.", "Counting from the valence-band top, the study from r²SCAN+rVV10's energies, in HSE06's gap of 1.6 eV, has (+2/0) at 0.48 eV; (0/−1) unsettled at 0.90 eV; (−1/−2) at 1.51 eV. That puts (+2/0) 1.10 eV and (−1/−2) 0.07 eV below HSE06's conduction-band bottom. That study's energy at a charge of −1 isn't plain r²SCAN's, whose self-interaction tends to spread a carrier. The trapped hole's energy is taken from its orbital, as calculated in the same structure without that carrier.", "At a charge of −2, it has 4 Cd at 2.67 Å, where Te had 4 Cd at 2.82 Å. At a charge of −1, with one unpaired electron and 42% of the atoms' spin on one Sn, it has 4 Cd at 2.70 to 2.80 Å, where Te had 4 Cd at 2.82 Å. At a charge of 0, with two unpaired electrons and 44% of the atoms' spin on one Sn, it has 4 Cd at 2.76 to 2.94 Å, where Te had 4 Cd at 2.82 Å. At a charge of +2, it has 2 Cd at 2.83 to 2.94 Å and 2 Te at 2.89 Å, where Te had 4 Cd at 2.82 Å (of which 2 Cd are now 4.68 to 4.75 Å away), and lies 1.8 Å off the site, and one Cd atom has moved 2.5 Å off its site. At a charge of +4, it has 3 Te at 2.96 Å and 3 Cd at 3.58 to 3.61 Å, where Te had 4 Cd at 2.82 Å (of which 1 Cd is now 5.74 Å away), and lies 2.3 Å off the site, and 4 Cd atoms have moved 0.6 to 0.8 Å away from the defect's site.", "The defect's own relaxation in DD-RSH-CAM gained 0.02 eV at +4, 0.01 eV at +3, 0.02 eV at +2, 0.02 eV at +1, 0.02 eV at 0, 0.01 eV at −1 and 0.01 eV at −2. With self-interaction taken out, the study in r²SCAN traps a hole 1.51 eV from the valence-band top, at a charge of −1. Methods can differ by half an eV or more on such a carrier, even on one structure.", "The following capture's numbers are only for information, and aren't settled, since one of its two states isn't counted as stable. At a charge of +2 the defect can capture an electron from the conduction-band bottom, which frees 1.06 eV. The atoms then rearrange, by 40.4 amu^½ Å in mass-weighted distance, and give 1.02 eV to phonons, so the emission peaks at 0.04 eV. Of that relaxation, 0.07 eV is the correction for the cell's size, mostly for the ions' polarisation beyond it. The motion and its forces are only those within the cell. An atom moves by 1.5 Å or more, even to the nearest copy of the final structure. Any error in DD-RSH-CAM's gap passes into these energies. So this capture's relaxation probably includes a step from one well to another, which one pair of parabolas doesn't describe, and no phonon energy, Huang–Rhys factor, barrier or width is given. This capture is at the level (+2/+1), 0.91 eV above the valence-band top and 1.06 eV below the conduction-band bottom. That isn't among the levels above, since the state at a charge of +1 misses being stable by 0.12 eV where it comes nearest. In that state, with one unpaired electron and 43% of the atoms' spin on one Sn, it has 4 Cd at 2.87 to 3.03 Å and 1 Te at 2.90 Å, where Te had 4 Cd at 2.82 Å, and lies 0.9 Å off the site, and one Te atom has moved 1.1 Å towards the defect's site.", "That near the valence-band top, and at so high a charge, (+4/+2) may not lie in the gap at all, given the error of the correction for the cell's size. That near the conduction-band bottom, and at so high a charge, (−1/−2) may not lie in the gap at all, given the error of the correction for the cell's size.", "No charge more positive than +4 was calculated, though it may reach one, so a level may be missing, and the formation energy too high.", "At a charge of +4 it has moved so far that it is really an interstitial beside a vacancy."]}, "run_times": ["HSE06 single point, with a search for lower states, in our DFT code (54 atoms): 442 s on 8 vCPUs (AMD EPYC).", "HSE06 relaxation, with a search for lower states, in our DFT code, 2 runs (54 atoms): 151 to 520 s each on 8 vCPUs (AMD EPYC).", "HSE06 band edges of the host in our DFT code (2 atoms): 4 s on 16 vCPUs (AMD EPYC).", "HSE06 relaxation, with a search for lower states, in our DFT code, 8 runs (54 atoms): 17 to 44 s each on one H100.", "HSE06 relaxation, with a search for lower states, in our DFT code (54 atoms): 19 s on one H200.", "DD-RSH-CAM single point, with a search for lower states, in our DFT code (54 atoms): 529 s on 8 vCPUs (AMD EPYC).", "DD-RSH-CAM relaxation, with a search for lower states, in our DFT code, 2 runs (54 atoms): 184 to 628 s each on 8 vCPUs (AMD EPYC).", "DD-RSH-CAM band edges of the host in our DFT code (2 atoms): 7 s on 16 vCPUs (AMD EPYC).", "DD-RSH-CAM relaxation, with a search for lower states, in our DFT code, 6 runs (54 atoms): 23 to 50 s each on one H100.", "DD-RSH-CAM relaxation, with a search for lower states, in our DFT code, 3 runs (54 atoms): 23 to 25 s each on one H200.", "HSE06 single point, with a search for lower states, in our DFT code (54 atoms): 16 s on one H100.", "DD-RSH-CAM single point, with a search for lower states, in our DFT code (54 atoms): 26 s on one H100.", "HSE06 single point of a reference in our DFT code, 2 runs (2 to 3 atoms): 12 to 22 s each on 8 vCPUs (AMD EPYC).", "r²SCAN+rVV10 single point, with a search for lower states, in our DFT code, 5 runs (54 atoms): 55 to 194 s each on 8 vCPUs (AMD EPYC).", "r²SCAN+rVV10 single point of a reference in our DFT code, 2 runs (2 to 3 atoms): 8 to 12 s each on 8 vCPUs (AMD EPYC)."]}